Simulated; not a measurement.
{"material": "amorphous SiO₂/largely crystalline HfO₂ with an oxide layer of 50% In and 50% Na", "family": "dipole layers between amorphous silica and largely crystalline hafnia", "design": {"dopant": "Na", "codopant": "In", "share": 50}, "added_cations_1e14_per_cm2": {"In": 3.63, "Na": 3.63}, "method": "Learned potentials made this structure. NEP89 quenched the two films, and PET-MAD relaxed them, and then, with every mass set to 25 u, melted the middle of the stack at 5000 K, held it at 3200 K for 4.5 ps, cooled it to 1400 K in 9 ps and then to 100 K, and relaxed it. r²SCAN at 500 eV (PAW, Γ point, dipole correction) then relaxed it for up to 12 steps, towards 0.12 eV/Å. Atoms tagged 0 stayed where the potentials put them, and those tagged 2 moved as one body. The undoped stacks' and crystalline oxides' values were calculated beforehand in the DFT code, with the same PAW files. A threshold shift is the vacuum step of a blank, which is the same stack with a layer of HfO₂, less this stack's.", "check_against_measurements": "This method missed its check: for six elements, differences between mean shifts were 0.32 V off, where 0.25 was allowed and predicting no change gives 0.44. That supports a large change's direction, and not its size. The other quantities are unchecked. No measured shift was compared for In. No measured shift was compared for Na.", "limits": "There is no silicon channel, gate metal or fixed charge, and the layer was put at the interface by hand. The potentials have no explicit long-range electrostatics. PET-MAD's energies favour large dipoles more than r²SCAN's do, so it probably exaggerates differences between layers. The slab's free faces can set its gap. The melt's height is fixed by an assumed volume for each oxide, which the added thickness mostly repeats.", "note": "This is one small glass. Its step scatters from glass to glass by 0.6 to 1.2 V, depending on the layer, so only the mean of many is a prediction. A state's shares are as the DFT code divides it among the atoms, and another division would give other shares.", "zero_of_the_shifts": "The blank only adds HfO₂ to HfO₂, which should shift nothing, yet its vacuum step lies 0.26 ± 0.05 V from that of the stack with no layer, for an unknown cause. So the zero of these shifts is unsure by about that much, and those from the blank were mostly more negative than the measured ones.", "threshold_shift_of_all_cells_V": {"mean": -0.918, "standard_error": 0.085, "cells": 128, "mean_from_the_stack_with_no_layer": -0.653}, "r2SCAN": {"vacuum_step_hafnia_less_silica_eV": -0.957, "slab_gap_eV": 3.654, "highest_filled_state_shares": {"O": 0.94, "Si": 0.01, "Hf": 0.02, "Na": 0.01, "In": 0.02}, "lowest_empty_state_shares": {"O": 0.4, "Si": 0.0, "Hf": 0.6, "Na": 0.0, "In": 0.0}, "threshold_shift_V": -0.471, "largest_force_left_eV_per_angstrom": 0.076, "dopants": {"In": {"effective_coordination_number": 4.79, "oxygen_bond_angstrom": 2.125, "share_of_its_oxygens_on_Si": 0.53, "share_of_its_oxygens_on_Hf": 0.47}, "Na": {"effective_coordination_number": 4.56, "oxygen_bond_angstrom": 2.418, "share_of_its_oxygens_on_Si": 0.74, "share_of_its_oxygens_on_Hf": 0.32}}, "Si_O_Si_bridges": 40, "oxygens_on_one_Si": 15, "O_O_bonds": 0}, "structure_from_the_learned_potentials": {"cell_angstrom": [10.5, 10.5, 29.0], "elements": "O Si Si Si O O O Si O O O Si Si O Si O Si Si Si O Si O O Si O O O Si Si O O O O O Si O O Si O O Si O O O O Si O O Si O O O O Si O Si O O O Si Si O O Si O O O O O O O O O O O O O O O Hf O O O Hf O O O Hf O O Hf O Hf O O O O Hf O O O Hf O O Hf O O Hf Hf Hf O O O Hf O Hf O O O O O Hf Hf Hf Hf O O O Hf Hf O O Hf O O O Hf Hf Hf O Hf O O O O Na O O Na In O O In O Na O In Na O In", "tags": "0011110000011011100100011010011000111010011111001101010011111000110111101221211111121212122121112112222112212112212122121212211112221222112122211111111111111111", "positions_angstrom": [[3.377, 3.662, 6.071], [4.443, 4.417, 7.055], [6.966, 6.388, 9.287], [3.76, 2.222, 11.701], [4.19, 6.524, 11.974], [4.335, 1.774, 13.099], [4.053, 10.207, 8.52], [3.452, 9.07, 7.517], [10.32, 10.194, 5.885], [0.429, 7.787, 7.168], [9.6, 4.135, 7.383], [3.556, 8.031, 12.121], [4.688, 10.246, 10.034], [0.727, 4.237, 5.427], [4.508, 5.082, 12.63], [4.165, 1.185, 10.546], [0.658, 7.073, 11.479], [1.226, 7.245, 8.516], [0.24, 4.218, 8.501], [3.105, 2.682, 15.541], [5.361, 7.169, 6.999], [0.87, 9.965, 8.34], [9.397, 2.346, 5.394], [8.253, 7.794, 11.787], [0.535, 1.049, 10.412], [4.699, 8.564, 6.613], [10.398, 2.865, 12.3], [9.644, 3.925, 5.796], [10.428, 0.563, 9.015], [9.79, 7.464, 12.24], [8.896, 0.003, 9.302], [4.219, 6.012, 6.932], [7.773, 5.666, 8.027], [6.551, 6.678, 6.007], [0.949, 1.676, 11.905], [6.254, 2.893, 10.052], [10.088, 3.734, 9.865], [0.819, 9.331, 6.84], [2.184, 5.066, 16.194], [2.749, 7.837, 8.355], [1.814, 3.294, 6.274], [8.604, 4.651, 11.856], [8.005, 5.817, 16.273], [4.074, 8.998, 10.898], [4.752, 4.749, 16.238], [3.397, 4.235, 15.433], [6.019, 4.172, 6.662], [0.948, 5.666, 8.613], [7.843, 0.063, 10.572], [6.314, 10.229, 10.048], [9.992, 1.498, 7.761], [0.688, 5.432, 11.538], [1.41, 1.772, 5.864], [5.159, 4.005, 9.862], [2.364, 9.515, 6.389], [7.235, 5.285, 6.517], [1.946, 7.763, 12.18], [2.227, 2.578, 11.526], [0.647, 7.692, 9.965], [10.079, 4.224, 11.471], [7.273, 7.283, 16.313], [4.112, 3.984, 8.58], [5.928, 7.349, 8.527], [10.37, 1.303, 6.18], [5.927, 5.404, 10.013], [8.096, 1.474, 11.252], [1.483, 3.366, 7.872], [8.322, 9.395, 11.57], [7.941, 7.112, 10.316], [7.218, 7.469, 12.949], [4.217, 3.883, 11.287], [8.346, 4.826, 5.401], [10.437, 0.97, 17.927], [3.4, 5.317, 21.789], [10.399, 0.066, 21.786], [8.68, 0.72, 15.922], [6.899, 7.844, 21.598], [10.444, 6.158, 18.077], [8.984, 3.577, 18.649], [3.471, 7.958, 19.565], [3.274, 1.1, 18.049], [1.273, 0.679, 13.107], [1.353, 3.597, 18.904], [10.4, 3.843, 23.174], [1.624, 1.334, 20.013], [8.648, 2.549, 23.546], [2.291, 9.998, 15.986], [1.65, 1.18, 22.068], [8.634, 6.566, 19.915], [5.149, 7.802, 23.554], [3.4, 3.841, 23.171], [8.332, 8.458, 16.14], [5.151, 1.178, 22.068], [5.118, 0.282, 15.609], [1.723, 6.582, 19.932], [8.818, 9.024, 19.434], [3.398, 2.59, 21.585], [8.884, 9.96, 17.388], [7.112, 0.067, 13.789], [1.653, 4.989, 23.605], [3.4, 0.063, 21.782], [8.65, 6.435, 22.086], [1.649, 2.549, 23.539], [6.572, 1.954, 17.441], [5.101, 5.55, 18.0], [8.65, 10.246, 23.602], [10.4, 5.319, 21.793], [6.847, 8.372, 19.515], [10.399, 9.098, 23.181], [1.607, 10.381, 17.76], [0.129, 8.875, 17.581], [5.15, 2.548, 23.54], [10.392, 2.594, 21.587], [7.008, 2.568, 19.253], [5.15, 4.988, 23.604], [10.481, 7.852, 19.358], [10.391, 7.846, 21.599], [8.647, 7.803, 23.56], [4.931, 9.283, 19.309], [6.898, 2.592, 21.586], [5.171, 1.763, 19.852], [8.649, 1.182, 22.071], [6.954, 1.386, 15.247], [5.152, 6.43, 22.082], [6.901, 3.841, 23.174], [8.556, 1.407, 19.959], [3.436, 6.865, 17.856], [1.837, 9.112, 19.35], [3.233, 2.51, 19.46], [3.4, 9.097, 23.177], [6.902, 5.317, 21.79], [1.651, 10.244, 23.599], [10.353, 2.29, 19.424], [5.149, 10.244, 23.6], [1.647, 7.802, 23.552], [8.652, 4.99, 23.606], [1.844, 5.365, 18.118], [8.493, 5.435, 18.234], [6.9, 9.096, 23.18], [3.722, 4.37, 18.824], [1.65, 6.432, 22.082], [6.901, 0.064, 21.786], [3.397, 7.842, 21.597], [7.442, 2.883, 14.176], [6.977, 9.838, 18.082], [9.458, 10.44, 13.701], [6.793, 7.059, 17.94], [5.179, 6.732, 19.946], [3.323, 7.796, 15.561], [6.053, 8.902, 13.991], [6.005, 4.714, 12.857], [4.024, 8.722, 13.509], [5.172, 0.319, 17.704], [3.503, 4.798, 13.864], [8.146, 2.609, 8.986], [6.646, 4.52, 18.824], [3.153, 0.83, 14.605], [7.792, 5.322, 14.01], [5.886, 7.518, 15.555], [7.188, 3.09, 12.149]]}, "structure_after_r2SCAN": {"cell_angstrom": [10.5, 10.5, 29.0], "elements": "O Si Si Si O O O Si O O O Si Si O Si O Si Si Si O Si O O Si O O O Si Si O O O O O Si O O Si O O Si O O O O Si O O Si O O O O Si O Si O O O Si Si O O Si O O O O O O O O O O O O O O O Hf O O O Hf O O O Hf O O Hf O Hf O O O O Hf O O O Hf O O Hf O O Hf Hf Hf O O O Hf O Hf O O O O O Hf Hf Hf Hf O O O Hf Hf O O Hf O O O Hf Hf Hf O Hf O O O O Na O O Na In O O In O Na O In Na O In", "tags": "0011110000011011100100011010011000111010011111001101010011111000110111101221211111121212122121112112222112212112212122121212211112221222112122211111111111111111", "positions_angstrom": [[3.377, 3.662, 6.071], [4.443, 4.417, 7.055], [6.967, 6.387, 9.281], [3.751, 2.23, 11.682], [4.165, 6.531, 11.911], [4.312, 1.824, 13.094], [4.053, 10.207, 8.52], [3.452, 9.07, 7.517], [10.32, 10.194, 5.885], [0.429, 7.787, 7.168], [9.6, 4.135, 7.383], [3.5, 8.02, 12.056], [4.686, 10.236, 10.028], [0.727, 4.237, 5.427], [4.448, 5.075, 12.557], [4.166, 1.169, 10.555], [0.601, 7.05, 11.445], [1.226, 7.245, 8.516], [0.24, 4.218, 8.501], [2.791, 2.608, 15.307], [5.361, 7.169, 6.999], [0.87, 9.965, 8.34], [9.397, 2.346, 5.394], [8.224, 7.804, 11.783], [0.529, 1.041, 10.406], [4.699, 8.564, 6.613], [10.391, 2.862, 12.293], [9.644, 3.925, 5.796], [10.428, 0.563, 9.015], [9.749, 7.43, 12.235], [8.892, -0.004, 9.283], [4.219, 6.012, 6.932], [7.773, 5.666, 8.027], [6.551, 6.678, 6.007], [0.94, 1.685, 11.874], [6.244, 2.867, 10.015], [10.083, 3.699, 9.848], [0.819, 9.331, 6.84], [1.941, 5.0, 15.952], [2.749, 7.837, 8.355], [1.814, 3.294, 6.274], [8.561, 4.627, 11.782], [7.804, 5.747, 16.06], [4.045, 8.975, 10.842], [4.513, 4.597, 16.041], [3.15, 4.146, 15.22], [6.019, 4.172, 6.662], [0.948, 5.666, 8.613], [7.841, 0.054, 10.553], [6.312, 10.21, 10.043], [9.992, 1.498, 7.761], [0.644, 5.415, 11.503], [1.41, 1.772, 5.864], [5.164, 3.998, 9.838], [2.364, 9.515, 6.389], [7.235, 5.285, 6.517], [1.9, 7.727, 12.126], [2.217, 2.575, 11.491], [0.59, 7.694, 9.942], [10.045, 4.201, 11.44], [7.036, 7.189, 16.098], [4.112, 3.984, 8.58], [5.928, 7.349, 8.527], [10.37, 1.303, 6.18], [5.944, 5.383, 10.001], [8.109, 1.468, 11.224], [1.483, 3.366, 7.872], [8.349, 9.4, 11.555], [7.93, 7.127, 10.307], [7.16, 7.503, 12.921], [4.196, 3.878, 11.228], [8.346, 4.826, 5.401], [10.194, 0.898, 17.668], [3.156, 5.226, 21.536], [10.155, -0.025, 21.533], [8.395, 0.651, 15.719], [6.655, 7.754, 21.346], [10.204, 6.074, 17.838], [8.734, 3.494, 18.437], [3.229, 7.855, 19.315], [3.034, 1.051, 17.802], [1.245, 0.649, 13.046], [1.112, 3.496, 18.634], [10.156, 3.752, 22.922], [1.378, 1.236, 19.753], [8.404, 2.459, 23.293], [2.1, 9.881, 15.831], [1.405, 1.089, 21.816], [8.393, 6.47, 19.683], [4.905, 7.711, 23.301], [3.156, 3.751, 22.918], [8.039, 8.409, 15.914], [4.907, 1.088, 21.816], [4.916, 0.169, 15.43], [1.487, 6.48, 19.684], [8.584, 8.92, 19.205], [3.154, 2.5, 21.332], [8.638, 9.896, 17.179], [6.843, 0.132, 13.544], [1.409, 4.899, 23.352], [3.155, -0.027, 21.53], [8.406, 6.344, 21.833], [1.405, 2.458, 23.286], [6.311, 1.902, 17.21], [4.859, 5.472, 17.754], [8.406, 10.155, 23.35], [10.156, 5.228, 21.54], [6.61, 8.287, 19.289], [10.155, 9.008, 22.928], [1.369, 10.303, 17.562], [-0.121, 8.803, 17.35], [4.906, 2.457, 23.288], [10.148, 2.504, 21.334], [6.77, 2.496, 19.019], [4.906, 4.898, 23.351], [10.246, 7.761, 19.108], [10.147, 7.755, 21.347], [8.403, 7.712, 23.308], [4.674, 9.188, 19.066], [6.654, 2.502, 21.333], [4.927, 1.674, 19.608], [8.405, 1.092, 21.818], [6.713, 1.401, 15.052], [4.908, 6.34, 21.829], [6.657, 3.751, 22.921], [8.316, 1.31, 19.705], [3.192, 6.777, 17.599], [1.592, 9.009, 19.126], [2.981, 2.444, 19.214], [3.156, 9.007, 22.925], [6.658, 5.227, 21.538], [1.407, 10.154, 23.346], [10.108, 2.2, 19.171], [4.904, 10.154, 23.347], [1.403, 7.712, 23.3], [8.407, 4.9, 23.354], [1.6, 5.275, 17.873], [8.256, 5.346, 18.015], [6.656, 9.006, 22.927], [3.473, 4.308, 18.6], [1.406, 6.341, 21.83], [6.656, -0.026, 21.533], [3.153, 7.752, 21.344], [7.426, 2.881, 14.084], [6.748, 9.795, 17.914], [9.242, 10.671, 13.508], [6.577, 6.976, 17.723], [4.933, 6.644, 19.699], [2.998, 7.717, 15.337], [5.916, 8.915, 13.952], [5.934, 4.698, 12.833], [3.892, 8.755, 13.433], [4.932, 0.238, 17.515], [3.34, 4.754, 13.683], [8.131, 2.558, 8.93], [6.4, 4.439, 18.581], [2.998, 0.726, 14.461], [7.792, 5.29, 13.867], [5.628, 7.387, 15.372], [7.134, 3.081, 12.074]]}, "run_times": ["melt and quench of 2 cells with the learned potential PET-MAD, 64 runs (160 atoms): 1,886 to 6,805 s each on 4 vCPUs (AMD EPYC, Intel Xeon).", "r²SCAN relaxation, 128 runs (160 atoms): 115 to 591 s each on 16 vCPUs (AMD EPYC, Intel Xeon).", "HSE06 single point, 4 runs (160 atoms): 429 to 851 s each on 16 vCPUs (AMD EPYC, Intel Xeon)."]}